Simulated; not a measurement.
{"formula": "Sc2N", "space_group": "I4_1/amd", "property": "magnetic moments under pressure", "method": {"name": "r²SCAN, from cells of slightly less and more volume with the shape and atoms relaxed, at 0 K", "program": "dft", "known_error": "In our tests of r²SCAN on three strongly magnetic metals, the net moment's fall with pressure was within 12% of the measured one in two of them, but three times too small in YFe₂, and in 29 crystals whose d ln m/d ln V was 1 or more, another meta-GGA found no magnetic order in half, and typically differed by a factor of two in the rest."}, "caution": "The crystal's structure or ground state is in some doubt; see the notes after the results.", "structure": {"origin_choice": 2, "cell": {"a": 4.47, "c": 9.592}, "sites": [["Sc", "8e", 0, 0.25, 0.107], ["N", "4a", 0, 0.75, 0.125]], "relaxed_in": "r²SCAN", "starting_structure": "a calculated one from the Alexandria database"}, "values": {"log_moment_slope_with_log_volume": 1.02, "hydrostatic_bulk_modulus_GPa": 119}, "ground_state": {"method": "r²SCAN", "program": "dft", "energy_above_hull_meV_per_atom": 68, "magnetic_order": "ferromagnetic"}, "notes_on_the_results": {"notes": ["With 2% less and more volume (steps of 0.02 in ln V), and the shape and atoms relaxed, in the same magnetic order, the pressure changes by +2.47 and −2.30 GPa, which is a bulk modulus of 119 GPa. Each 1% of volume changes a by 0.29% and c by 0.42%.", "The integral of the spin density's size, which is 0.27 μB per atom, changes by −1.88% when squeezed and by +2.20% when stretched, so d ln m/d ln V is 1.02. The net moment changes by −0.013 and +0.015 μB per formula unit.", "The remaining notes are on the crystal's structure and ground state.", "Another structure of this formula, one from OQMD in space group R-3m, lies 19 meV per atom below the crystal.", "DFT often gives a metal weak moments that the real one lacks, so this one's may not be real."]}, "run_times": {"this_property": ["r²SCAN relaxation in a fixed cell, 5 runs (6 atoms, 972 k-points, spin-polarised): from 5 s (2 steps) to 22 s (3 steps) on 16 vCPUs, summing to 70 s."]}}